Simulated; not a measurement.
{"formula": "RbInTe2", "space_group": "I4/mcm", "property": "band gap under pressure", "method": {"name": "r²SCAN+rVV10, from cells of slightly less and more volume with the shape and atoms relaxed, at 0 K", "program": "dft", "known_error": "In our tests of r²SCAN on nine mostly stiff crystals without moments, the gap's dE/d ln V was on average 1.0 eV from the measured one and its dE/dP 7 meV per GPa, though a soft crystal's error per GPa can be many times that."}, "notes": ["The slopes leave out spin–orbit coupling, which can change them.", "The remaining notes are on the crystal's structure and ground state.", "The gap in r²SCAN+rVV10 is typically 20 to 30% too narrow, by our tests.", "With spin–orbit coupling a gap in r²SCAN+rVV10 is usually too narrow, so it needn't be nearer the real one than the gap without."], "caution": "Some of these results are doubtful; see the notes after them.", "values": {"gap_slope_with_pressure_meV_per_GPa": -44.4, "gap_slope_with_log_volume_eV": 0.9, "least_direct_gap_slope_with_log_volume_eV": 0.25, "hydrostatic_bulk_modulus_GPa": 20.2}, "structure": {"cell": {"a": 8.817, "c": 7.39}, "sites": [["Rb", "4a", 0, 0, 0.25], ["In", "4b", 0, 0.5, 0.25], ["Te", "8h", 0.1717, 0.6717, 0]], "relaxed_in": "r²SCAN+rVV10", "starting_structure": "a calculated one from the Materials Project"}, "ground_state": {"method": "r²SCAN+rVV10", "program": "dft", "energy_above_hull_meV_per_atom": 0, "band_gap_eV": 1.41, "band_gap_with_spin_orbit_eV": 1.19, "magnetic_order": "none"}, "notes_on_the_results": {"notes": ["With 2% less and more volume (steps of 0.02 in ln V), and the shape and atoms relaxed, the pressure changes by +0.42 and −0.38 GPa, which is a bulk modulus of 20.2 GPa. Each 1% of volume changes a by 0.39% and c by 0.22%.", "The r²SCAN+rVV10 gap changes by −18 meV when squeezed and by +18 meV when stretched, so dE/d ln V is 0.90 eV and dE/dP is −44.4 meV per GPa.", "The least direct gap changes by −4 meV when squeezed and by +6 meV when stretched, so its dE/d ln V is 0.25 eV and its dE/dP is −12.2 meV per GPa.", "A slope of under 1 eV in the volume is within the method's error, so even its sign is unsure."]}, "run_times": {"this_property": ["r²SCAN+rVV10 relaxation in a fixed cell, 5 runs (8 atoms, 5×5×5 k-mesh): from 7 s (1 step) to 11 s (3 steps) on 16 vCPUs (AMD EPYC), summing to 44 s.", "r²SCAN+rVV10 single point with band energies, 3 runs (8 atoms, 32 k-points, bands at 15 k-points): 8 to 9 s each on 4 vCPUs (AMD EPYC), summing to 26 s.", "Together these used 13 vCPU-minutes."]}}